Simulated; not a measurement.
{"formula": "SrIrIn6", "space_group": "Pmma", "property": "surface energy and work function", "of": {"face": "(0 0 1)", "termination": "half a plane of In, with In at 1.08 Å beneath it as cut"}, "method": {"name": "r²SCAN on a slab", "program": "dft", "known_error": "In our r²SCAN tests, work functions were 0.2 eV too low on average and up to 0.7 (37 faces of 16 crystals), and five elements' mean surface energies within 21% of measurement; compounds' are untested."}, "notes": ["The surface stress is rough: in our test on one face of a metal, it went from 0.8 to 1.9 N/m with the mesh and the thickness.", "The cut leaves half of one plane on each side, and a face that ends in a whole plane can have very different values.", "The cut breaks 16.0 In–In (3.02 to 3.25 Å) and 16.0 Sr–In (3.27 to 3.76 Å) bonds per nm², for the two new faces together.", "The slab is bare and stoichiometric. A learned potential (PET-OMat) chose its cut and starting positions, from which r²SCAN relaxed it. A reconstruction may have been missed, and no other thickness was tried.", "The values leave out spin–orbit coupling."], "structure": {"cell": {"a": 8.554, "b": 4.376, "c": 10.613}, "sites": [["Sr", "2e", 0.25, 0, 0.2937], ["Ir", "2e", 0.25, 0, 0.8579], ["In", "2a", 0, 0, 0], ["In", "2d", 0, 0.5, 0.5], ["In", "2e", 0.25, 0, 0.6021], ["In", "2f", 0.25, 0.5, 0.0428], ["In", "4j", 0.0612, 0.5, 0.7802]], "relaxed_in": "r²SCAN", "starting_structure": "a calculated one from the Open Quantum Materials Database", "slab": {"atoms": 16, "thickness_A": 10.6, "surface_cell": {"a": 4.38, "b": 8.55, "gamma": 90.0}}}, "values": {"surface_energy_J_per_m2": 0.79, "work_function_eV": 4.22, "tensile_surface_stress_averaged_over_directions_N_per_m": 0.7, "outer_atoms_move_out_from_slab_middle_A": {"In": 0.07}}, "ground_state": {"method": "r²SCAN", "program": "dft", "energy_above_hull_meV_per_atom": 0, "magnetic_order": "none"}, "notes_on_the_results": {"notes": ["Another cut of this face gives 0.78 J/m², as the mean of its two sides.", "Another cut of this face gives 0.83 J/m², as the mean of its two sides."]}, "run_times": {"this_property": ["The learned potential PET-OMat, first guess at the structure, which DFT may not use (16 atoms): 16 s on 4 vCPUs (AMD EPYC).", "The learned potential PET-OMat, screening and relaxations of candidate slabs, 3 runs (at most 112 atoms): from 48 s (1 face) to 6.3 min (13 faces) on 16 vCPUs (AMD EPYC), summing to 7.9 min.", "r²SCAN relaxation in a fixed cell, 8 runs (cell with vacuum): from 29 s (16 atoms, 45 k-points, 5 steps) to 3.8 min (64 atoms, 20 k-points, 7 steps) on 16 vCPUs (AMD EPYC), summing to 13 min.", "r²SCAN single point, 12 runs: from 17 s (16 atoms, 637 k-points) to 3.1 min (64 atoms, 42 k-points, cell with vacuum) on 16 vCPUs (AMD EPYC), summing to 12 min.", "Together these used 8.8 vCPU-hours.", "These runs were for 8 cuts of its faces together."]}}